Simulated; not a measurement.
{"formula": "NdFeO3", "space_group": "Pnma", "property": "relaxed structure and ground state", "method": {"name": "r²SCAN+rVV10", "program": "our DFT code", "in_general": "The crystal is relaxed with density functional theory in our DFT code, a plane-wave PAW code, using r²SCAN+rVV10, with spin. That is r²SCAN, a meta-GGA functional, with the nonlocal rVV10 term for dispersion forces. DFT starts from a learned potential's guess (PET-MAD or PET-OMat) where that lies near the starting structure, and from the starting structure too where the guess goes far. A few collinear magnetic orders are tried wherever a moment survives, and the relaxation keeps the starting symmetry unless such an order lowers it. All this is at 0 K, for perfectly ordered crystals, without zero-point energy, spin–orbit coupling or a Hubbard U.", "caveats": ["Holding 4f in the core leaves false steps in formation energy. Beyond La's own error against measurement, our sesquioxides in plain r²SCAN are bound too weakly by 0.4 eV for each Pr, 0.25 for Nd and 0.1 for Sm, and too strongly by up to 0.1 for Tb to Er and 0.2 for Tm.", "The steps are smaller in alloys. The energy above competing phases mostly cancels these steps. A frozen 4f shell overstates the lanthanides' contraction. In our r²SCAN tests against measured cells, insulators' volumes were typically 2% too large with Pr or Nd and 1 to 2% too small with Dy to Tm, against 0.5% too large with Y, La or Lu.", "Our PAW files hold the 4f electrons of Nd in the core, as those of a trivalent ion, so its 4f moments and levels are left out unless a method treats that shell by name."]}, "notes": ["Nd is calculated as trivalent, with its 4f electrons held in the core, so their moment and levels are left out. Its PAW file is pslibrary's, regenerated by Quantum ESPRESSO 7.5's atomic code with an added f projector that was set by agreement with VASP.", "Holding 4f in the core leaves false steps in formation energy. Beyond La's own error against measurement, our sesquioxides in plain r²SCAN are bound too weakly by 0.4 eV for each Pr, 0.25 for Nd and 0.1 for Sm, and too strongly by up to 0.1 for Tb to Er and 0.2 for Tm. Gd's and Lu's, with 4f in the valence, are 0.15 and 0.2 too weak on that scale. The steps are smaller in alloys. The energy above competing phases mostly cancels these steps. A frozen 4f shell overstates the lanthanides' contraction. In our r²SCAN tests against measured cells, insulators' volumes were typically 2% too large with Pr or Nd and 1 to 2% too small with Dy to Tm, against 0.5% too large with Y, La or Lu."], "values": {"volume_Å3_per_atom": 11.76, "density_g_per_cm3": 7.01, "formation_energy_eV_per_atom": -2.81, "band_gap_eV": 1.68, "least_direct_gap_eV": 1.68, "magnetic_order_without_4f_moments": "antiferromagnetic", "net_spin_moment_without_4f_moments_μB_per_formula_unit": 0.0, "largest_atomic_spin_moment_without_4f_moments_μB": 3.79}, "structure": {"cell": {"a": 5.591, "b": 7.742, "c": 5.433}, "sites": [["Nd", "4c", 0.0524, 0.25, 0.4877], ["Fe", "4a", 0, 0, 0], ["O", "4c", 0.4778, 0.25, 0.5857], ["O", "8d", 0.2066, 0.5455, 0.7066]], "relaxed_in": "r²SCAN+rVV10", "starting_structure": "a measured one from the Crystallography Open Database", "before_relaxation": {"space_group": "Pnma", "cell": {"a": 5.589, "b": 7.762, "c": 5.449}, "sites": [["Nd", "4c", 0.0491, 0.25, 0.4891], ["Fe", "4a", 0, 0, 0], ["O", "4c", 0.476, 0.25, 0.5866], ["O", "8d", 0.2051, 0.5459, 0.7045]]}}, "measured": ["Measured at 293 K: a = 5.589 Å, b = 7.762 Å and c = 5.449 Å (Streltsov and Ishizawa, Acta Crystallographica B, 1999; COD 2003124). The relaxed volume is 0.5% smaller. In the measured cell, the relaxed fractional coordinates put every atom within 0.02 Å of its measured place."], "notes_on_the_results": {"notes": ["Relaxed NdFeO₃: space group Pnma, 20 atoms in the primitive cell, 11.76 Å³ per atom, 7.01 g/cm³", "Neighbours: Nd has 8 O at 2.35 to 2.72 Å [1 more O at 3.14 Å]. Fe has 6 O (2 at 1.99, 2 at 2.00 and 2 at 2.02 Å) [FeO₆ octahedron]. O1 has 2 Fe at 1.99 Å (152° apart) and 2 Nd at 2.35 and 2.44 Å. O2 has 2 Fe at 2.00 and 2.02 Å (152° apart) and 3 Nd (1 at 2.39, 1 at 2.58 and 1 at 2.72 Å). The shortest Nd–Fe distance is 3.16 Å, Nd–Nd 3.81 Å and Fe–Fe 3.87 Å.", "Formation energy: −2.810 eV per atom, from double hcp Nd (space group P6_3/mmc), ferromagnetic bcc Fe (space group Im-3m) and O₂ molecules.", "Magnetism: antiferromagnetic, with no net moment. Spins are opposed in all of the Fe–Fe pairs at 3.87 Å and in all at 3.90 Å. The spins form alternating (110) layers, 2.3 Å apart. The pairs that O bridges at over 140° are Fe–O–Fe at 3.87 Å (152°) and 3.90 Å (152°), all opposed. The moments within atomic spheres, whose radii are about 0.4 of each atom's shortest bond and so grow with it, are Fe ±3.79 μB. Nd's 4f moment is left out, since its 4f electrons are held in the core.", "This is the lowest state found from 18 collinear starts. On the structure relaxed from parallel spins, rougher runs with fewer k-points give the states these energies in meV per Fe, by the share of Fe–Fe pairs that are opposed: this order (all at 3.88 Å, all at 3.92 Å and none at 5.45 Å), −297; half at 3.88 Å, all at 3.92 Å and none at 5.45 Å, −256; all at 3.88 Å, half at 3.92 Å and none at 5.45 Å, −214; all at 3.88 Å, half at 3.92 Å and all at 5.45 Å, −212; parallel, 0. With each relaxed and with the full k-points, this state lies 307 meV per Fe below parallel spins. The list leaves out further states, from −212 up. In the list, the state at 0 is a metal.", "Band gap (r²SCAN+rVV10): 1.68 eV, direct, at the zone-boundary point k = (0, 0.5, 0.5). Here k is in the reciprocal axes of the conventional cell."]}, "run_times": {"this_calculation": ["The learned potential PET-OMat, first guess at the structure, which DFT may not use (20 atoms): 13 s on 4 vCPUs (AMD EPYC).", "Our DFT code, r²SCAN+rVV10 single point, 2 runs (20 atoms): 15 s (36 k-points, spin-polarised) and 17 s (90 k-points, light settings) on 4 vCPUs (AMD EPYC).", "Our DFT code, r²SCAN+rVV10 single point, 23 runs (spin-polarised): from 6 s (20 atoms, 90 k-points, light settings) to 58 s (20 atoms, 392 k-points) on 16 vCPUs, summing to 8.5 min.", "Our DFT code, r²SCAN+rVV10 relaxation, 2 runs (20 atoms, spin-polarised, 5 steps): 9 s (36 k-points) and 44 s (180 k-points) on 16 vCPUs.", "Our DFT code, r²SCAN+rVV10 single point with band energies, 2 runs (20 atoms, 180 k-points, spin-polarised): 27 s (bands at 39 k-points) and 53 s (bands at 92 k-points) on 16 vCPUs (Intel Xeon).", "Together these used 2.9 vCPU-hours."]}}